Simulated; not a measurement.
{"formula": "SrYAuSe2S", "space_group": "Cmcm", "property": "relaxed structure and formation energy", "method": {"name": "r²SCAN", "program": "dft", "known_error": "On compounds other than oxides and halides in our tests, it missed measured formation enthalpies by 0.06 eV per atom and volumes by 1.6% on average. Its competing phases and elements may have used one too. Put on one zero, their energies agreed within 0.13 meV per atom in nine of ten, but about one magnetic run in fifty ended in another state."}, "notes": ["A learned potential took the relaxation's first steps, and DFT finished it. No distortion of lower symmetry was looked for, except any that an order of spins or orbitals brings, so the crystal may be unstable against one.", "The values with spin–orbit coupling rest on a further run, with no atom moved. All the others leave it out.", "The hull is built from a list of measured and predicted phases of these elements, in the same method. Most of those were relaxed by a learned potential and then loosely by DFT, which in a few left the potential's cell as it was.", "In our tests the cohesive energies of 22 transition metals missed by 0.4 eV per atom on average, and a compound carries its elements' errors in proportion.", "Our list of phases has no other structure of this formula, so none was compared.", "The gap in r²SCAN is typically 20 to 30% too narrow, by our tests."], "structure": {"cell": {"a": 4.121, "b": 13.642, "c": 10.404}, "sites": [["Sr", "4c", 0, 0.2554, 0.25], ["Y", "4a", 0, 0, 0], ["Au", "4c", 0, 0.5279, 0.25], ["Se", "8f", 0, 0.3551, 0.5541], ["S", "4c", 0, 0.9169, 0.25]], "relaxed_in": "r²SCAN", "before_relaxation": {"source": "a calculated one from the Open Quantum Materials Database", "space_group": "Cmcm", "cell": {"a": 4.136, "b": 13.693, "c": 10.455}, "sites": [["Sr", "4c", 0, 0.256, 0.25], ["Y", "4a", 0, 0, 0], ["Au", "4c", 0, 0.5291, 0.25], ["Se", "8f", 0, 0.354, 0.5528], ["S", "4c", 0, 0.9168, 0.25]]}}, "values": {"formation_energy_eV_per_atom": -1.726, "energy_above_hull_meV_per_atom": 73, "cohesive_energy_eV_per_atom": 4.62, "band_gap_eV": 1.59, "gap_is_direct": true, "least_direct_gap_eV": 1.59, "density_g_per_cm3": 6.4, "volume_Å3_per_atom": 24.37, "magnetic_order": "none", "formation_energy_with_spin_orbit_eV_per_atom": -1.724, "band_gap_with_spin_orbit_eV": 1.54, "least_direct_gap_with_spin_orbit_eV": 1.54, "dimensions_of_bonding": 3, "is_polar": false, "nearest_neighbours_Å": {"Au–S": 2.56, "Au–Se": 2.59, "Y–S": 2.84, "Sr–S": 3.02}, "neighbours": {"Sr": "2 S at 3.02 Å and 6 Se (4 at 3.27 and 2 at 3.44 Å)", "Y": "2 S at 2.84 Å, 4 Se at 2.91 Å and 4 Au at 3.34 Å [YS₂Se₄ octahedron, angles 85 to 95°]", "Au": "2 S at 2.56 Å, 2 Se at 2.59 Å and 4 Y at 3.34 Å [AuS₂Se₂ tetrahedron, angles 104 to 111°]", "Se": "1 Au at 2.59 Å, 2 Y at 2.91 Å and 3 Sr (2 at 3.27 and 1 at 3.44 Å)", "S": "2 Au at 2.56 Å (107° apart), 2 Y at 2.84 Å and 2 Sr at 3.02 Å"}, "shortest_distances_of_other_pairs_Å": {"Sr–Au": 3.72}, "lowest_mixture_of_other_formulas": [{"formula": "SrY2S4", "space_group": "Pnma", "share_of_atoms": 0.292, "formation_energy_eV_per_atom": -2.462, "structure_is_from": "the Materials Project"}, {"formula": "SrY2Se4", "space_group": "Pnma", "share_of_atoms": 0.292, "formation_energy_eV_per_atom": -2.273, "structure_is_from": "the Materials Project"}, {"formula": "AuSe", "space_group": "C2/m", "share_of_atoms": 0.167, "formation_energy_eV_per_atom": -0.132, "structure_is_from": "the Materials Project"}, {"formula": "SrSe", "space_group": "Fm-3m", "share_of_atoms": 0.167, "formation_energy_eV_per_atom": -2.376, "structure_is_from": "the Materials Project"}, {"formula": "Au", "share_of_atoms": 0.083}], "energy_above_that_mixture_meV_per_atom": 73}, "notes_on_the_results": {"notes": ["Through its 6 Se and 2 S, Sr shares faces with 2 Sr, edges with 4 Sr, 6 Y and 3 Au, and corners with 4 Y and 4 Au. Through its 4 Se and 2 S, Y shares edges with 6 Sr, 2 Y and 4 Au, and corners with 4 Sr and 2 Y (Y–S–Y 133°). Through its 2 Se and 2 S, Au shares edges with 3 Sr and 4 Y, and corners with 4 Sr and 2 Au (Au–S–Au 107°).", "The formation energy is relative to fcc Sr (ferromagnetic in r²SCAN, unlike the real metal; the moments lower that metal by about 8 meV per Sr atom), hcp Y (ferromagnetic in r²SCAN, unlike the real metal; the moments lower that metal by about 40 meV per Y atom), fcc Au, trigonal Se and orthorhombic S₈.", "No moments survive from a start with parallel spins.", "The band gap is direct, at Γ."]}, "run_times": {"relaxation_and_ground_state": ["The learned potential PET-MAD, first guess at the structure, which DFT may not use (12 atoms): 14 s on 4 vCPUs (AMD EPYC).", "r²SCAN single point, 3 runs (12 atoms): from 9 s (24 k-points) to 18 s (144 k-points) on 4 vCPUs (AMD EPYC), summing to 42 s.", "r²SCAN relaxation (12 atoms, 48 k-points, 5 steps): 27 s on 4 vCPUs (AMD EPYC).", "r²SCAN single point with band energies, 2 runs (12 atoms, 48 k-points): 16 s (bands at 4 k-points) and 28 s (bands at 52 k-points) on 4 vCPUs (AMD EPYC).", "r²SCAN+SOC single point with band energies (12 atoms, 24 k-points, bands at 8 k-points): 18 s on 16 vCPUs (AMD EPYC).", "Together these used 13 vCPU-minutes."]}}